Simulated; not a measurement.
{"formula": "OsSe2", "space_group": "Pa-3", "property": "relaxed structure and ground state", "method": {"name": "PBE+D3", "program": "dft", "in_general": "The crystal is relaxed with density functional theory in a plane-wave PAW code, using PBE+D3, with spin. That is PBE, a GGA functional, with the D3(BJ) correction for dispersion forces. DFT starts from a learned potential's guess (PET-MAD or PET-OMat) where that lies near the starting structure, and from the starting structure too where the guess goes far. A few collinear magnetic orders are tried wherever a moment survives, and the relaxation keeps the starting symmetry unless such an order lowers it. All this is at 0 K, for perfectly ordered crystals, without zero-point energy, spin–orbit coupling or a Hubbard U."}, "structure": {"cell": {"a": 5.956}, "sites": [["Os", "4a", 0, 0, 0], ["Se", "8c", 0.3776, 0.3776, 0.3776]], "relaxed_in": "PBE+D3", "starting_structure": "a measured one from the Crystallography Open Database", "before_relaxation": {"space_group": "Pa-3", "cell": {"a": 5.946}, "sites": [["Os", "4a", 0, 0, 0], ["Se", "8c", 0.382, 0.382, 0.382]]}}, "values": {"volume_Å3_per_atom": 17.6, "density_g_per_cm3": 10.95, "formation_energy_eV_per_atom": -0.238, "band_gap_eV": 0.0, "magnetic_order": "none"}, "measured": ["Measured at an unlisted temperature: a = 5.946 Å (Stassen and Heyding, Canadian Journal of Chemistry, 1968; COD 9012407). The relaxed volume is 0.5% larger. In the measured cell, the relaxed fractional coordinates put every atom within 0.05 Å of its measured place. One Se atom's nearest Se in the measured crystal lies at 2.43 Å, and in the relaxed one those two lie 2.53 Å apart. Either the calculation or the measurement may be at fault, since published coordinates are often much less sure than the cell."], "notes_on_the_results": {"notes": ["Relaxed OsSe₂: space group Pa-3, 12 atoms in the primitive cell, 17.60 Å³ per atom, 10.95 g/cm³", "Neighbours: Os has 6 Se at 2.47 Å [OsSe₆ octahedron, angles 85 to 95°]. Se has 3 Os at 2.47 Å and 1 Se at 2.52 Å.", "Formation energy: −0.238 eV per atom, from hcp Os (space group P6_3/mmc) and trigonal Se (space group P3_121).", "Magnetism: no moments. No lower state came from starting with parallel spins.", "Band gap (PBE+D3): none, as the valence and conduction bands overlap, by at least 0.22 eV. The density of states at the Fermi level, averaged over about 0.1 eV, is 0.05 per eV per atom."]}, "run_times": {"this_calculation": ["PBE+D3 single point, 5 runs (12 atoms): from 7 s (250 k-points, light settings) to 10 s (432 k-points) on 4 vCPUs (AMD EPYC), summing to 45 s.", "PBE+D3 relaxation (12 atoms, 250 k-points, 5 steps): 15 s on 4 vCPUs (AMD EPYC).", "PBE+D3 single point with band energies, 2 runs (12 atoms, 250 k-points): 8 s (bands at 9 k-points) and 17 s (bands at 69 k-points) on 4 vCPUs (AMD EPYC).", "PBE+D3 single point with band energies (12 atoms, 250 k-points, bands at 196 k-points): 7 s on 16 vCPUs (AMD EPYC).", "s-dftd3, D3 dispersion energies at several volumes (12 atoms): 2 s on 4 vCPUs (AMD EPYC).", "Together these used 7.7 vCPU-minutes."]}}